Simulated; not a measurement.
{"formula": "Ni2In3", "space_group": "P-3m1", "property": "vacancy", "of": {"defect": "In vacancy", "site": ["In", "2d", "1/3", "2/3", 0.6466], "ends_as": "Ni on In's site beside a vacancy of Ni", "charge": 0}, "method": {"name": "r²SCAN supercell, relaxed in a fixed cell", "program": "dft", "known_error": "In 25 pure metals the vacancy's energy was 0.3 eV from the measured one on average and up to 1.1 eV off; no alloy or metallic compound was checked, and of magnetic compounds only two oxides, whose O vacancies were 0.3 and 0.9 eV too high."}, "notes": ["Those differ slightly, which adds to the error of any difference between the runs, and can by itself fail a check.", "It is in a supercell of 50 atoms that repeats every 9.3 Å.", "In the compound the chemical potential of In is at most its element's, and wherever it is lower, the vacancy costs less by as much.", "An element's sites are numbered in the order in which the structure lists them."], "values": {"formation_energy_with_its_atom_put_in_its_element_eV": 1.66, "the_same_with_no_atom_moved_eV": 2.37, "element_as": "tetragonal In (space group I4/mmm)", "change_of_net_moment_muB": 0.0}, "structure": {"cell": {"a": 4.384, "c": 5.286}, "sites": [["Ni", "2d", "1/3", "2/3", 0.1413], ["In", "1a", 0, 0, 0], ["In", "2d", "1/3", "2/3", 0.6466]], "relaxed_in": "r²SCAN", "starting_structure": "a measured one from the Crystallography Open Database"}, "ground_state": {"method": "r²SCAN", "program": "dft", "energy_above_hull_meV_per_atom": 0, "magnetic_order": "none"}, "notes_on_the_results": {"notes": ["Of the sites that DFT relaxed, the cheapest is In2. The energy with no atom moved is rough, since it adds the gain by relaxing as found on the relaxation's coarser k-points.", "Relaxing moves the nearest atoms: 5 Ni by between 2.47 Å inwards and 0.06 Å outwards; 3 In by 0.38 Å inwards on average. One Ni atom moves into the empty site and leaves its own, so the defect is an antisite beside a vacancy of Ni. The distances that shorten by 0.4 Å or more, to under 3.6 Å, are 1 Ni–Ni from 5.29 to 2.47 Å, 3 In–Ni from 5.20 to 2.89 Å and 3 Ni–Ni from 4.56 to 2.74 Å.", "A learned potential (PET-OMat) gave DFT its first guesses, and found no other low minimum by pushing the atoms around this vacancy. The potential also relaxed nearby atoms of other elements into the empty site. Only its lowest result was a further starting structure for DFT, with one Ni moved in from 2.7 Å away. That led to the lowest form. A form with the site still empty could persist behind a barrier, which wasn't calculated. Such a starting structure might lower another site too. Such a search can miss a still lower form. Also relaxed: In2 from its first guess, 0.15 eV higher (its largest move is In's 0.38 Å); In1, 0.50 eV higher (its largest move is In's 0.23 Å). Part of that comparison is only on the relaxation's coarser k-points."]}, "run_times": {"this_property": ["The learned potential PET-OMat, relaxations of a supercell with a vacancy (49 atoms, 2 defect positions): 35 s on 16 vCPUs (Intel Xeon).", "r²SCAN relaxation in a fixed cell, 3 runs (49 atoms, 3×3×3 k-mesh): from 2.8 min (4 steps) to 7.5 min (5 steps) on 16 vCPUs (AMD EPYC), summing to 15 min.", "r²SCAN single point, 10 runs: from 36 s (49 atoms, 3×3×3 k-mesh) to 18 min (49 atoms, 175 k-points) on 16 vCPUs, summing to 65 min.", "r²SCAN single point (5 atoms, 270 k-points): 8 s on 4 vCPUs (Intel Xeon).", "r²SCAN relaxation in a fixed cell, 2 runs (3×3×3 k-mesh): 4.5 min (49 atoms, 4 steps) and 9.3 min (50 atoms, 5 steps) on 16 vCPUs (Intel Xeon).", "r²SCAN single point, 3 runs (49 atoms): from 3.1 min (3×3×3 k-mesh, spin-polarised) to 6.5 min (175 k-points) on 16 vCPUs (Intel Xeon), summing to 13 min.", "Together these used 29 vCPU-hours.", "Its runs, timed or not, include those on the perfect crystal, but not any shared ones behind its element's energy.", "Besides those, the learned potential PET-OMat, relaxations with an atom of another element moved into the empty site: 4 min on 16 vCPUs (AMD EPYC), for 64 vacancies at once."]}}